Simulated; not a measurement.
{"formula": "GdCu2O4", "space_group": "C2/c", "property": "lattice thermal conductivity", "of": {"temperature_K": 600}, "method": {"name": "the phonons' Boltzmann equation with three-phonon, four-phonon and isotope scattering but none by spins, and wave-like tunnelling between branches, on forces from r²SCAN", "program": "The DFT code, phono3py 4.13 and FourPhonon 1.3, with our own scripts for the force constants", "known_error": "In our test of r²SCAN near 300 K on 44 crystals that are bonded in three dimensions, it lay typically 13% above single crystals' measured values and 50% above polycrystals', and one in ten was off by a factor of 2. None of those was a metal or a magnet, or held hydrogen."}, "notes": ["The crystal is taken as perfectly ordered, and any mixing of its elements on one kind of site, as in a solid solution, would usually lower the conductivity, and greatly if their masses differ widely.", "The conductivity is a mean over directions, for the perfect lattice as it is at 0 K, whether or not that survives to this temperature.", "The force constants were fitted to the forces in 100 randomly displaced supercells, with Born charges found by perturbation theory with PBEsol+U, on the crystal as relaxed in that, with a U of 7 eV on Cu.", "The strongest bonds set the cubic forces' share, which says little of a loosely held atom.", "The carriers' medians are weighted by the heat that each mode carries, and that of the free path needn't be the product of the other two. These medians follow whichever modes still carry the heat, so more scattering can raise them.", "Branches are counted from the lowest at each wavevector.", "The phonons' mesh has 630 wavevectors, and a listed mode's share of the heat is that of all its equivalent wavevectors together. The modes nearest Γ also stand for the longer waves that the mesh misses, so their shares, and those of the lowest frequencies, depend on the mesh.", "Tunnelling between branches is in the conductivity, and is left out of the shares of the heat and of the medians.", "The grains' walls are taken to scatter every phonon. The values by axis within one grain have the bulk crystal's tunnelling.", "An element's sites are numbered in the order in which the structure lists them.", "The heat capacity and the diffusivity too are the vibrations' alone.", "Wavevectors q are in the reciprocal axes of the conventional cell.", "The remaining notes are on the crystal's structure and ground state.", "r²SCAN can choose the wrong magnetic order, or give one to a crystal that really has none."], "caution": "The crystal's structure or ground state is in some doubt; see the notes after the results.", "values": {"conductivity_W_per_m_K": 6.7, "conductivity_by_axis_W_per_m_K": {"a": 6.5, "b": 7.4, "c": 6.6}, "principal_conductivities_W_per_m_K": [6.0, 6.7, 7.4], "isotopically_pure_conductivity_W_per_m_K": 6.7, "conductivity_in_100_nm_grains_W_per_m_K": 4.6, "conductivity_by_axis_within_one_100_nm_grain_W_per_m_K": {"a": 4.4, "b": 5.2, "c": 4.4}, "frequency_below_which_heat_is_carried_in_100_nm_grains_cm-1": {"50%": 75, "90%": 237}, "percent_of_heat_by_the_lowest_three_branches_in_100_nm_grains": 74, "lattice_thermal_diffusivity_mm2_per_s": 1.9, "isochoric_heat_capacity_MJ_per_m3_K": 3.48, "heat_carriers": {"median_free_path_nm": 40, "median_speed_km_per_s": 2.9, "median_lifetime_ps": 11, "percent_of_heat_capacity_that_carries_half_the_heat": 0.77}, "frequency_below_which_heat_is_carried_cm-1": {"50%": 64, "90%": 166}, "percent_of_heat_by_frequency_cm-1": {"0 to 50": 36, "50 to 100": 42, "100 to 150": 10, "150 to 200": 3, "200 to 250": 2, "250 to 300": 1, "over 300": 5}, "percent_of_heat_by_branch": {"1": 33, "2": 25, "3": 24, "4": 3, "5": 2, "6": 1, "7 to 42": 12}, "modes_that_carry_the_most_heat": [{"branch": 3, "at": "q = (1/7, 0, 0)", "equivalent_wavevectors": 2, "frequency_cm-1": 46, "speed_km_per_s": 5.5, "lifetime_ps": 26, "percent_of_heat": 2.2}, {"branch": 3, "at": "q = (1/7, 1/5, −1/9)", "equivalent_wavevectors": 4, "frequency_cm-1": 61, "speed_km_per_s": 6.2, "lifetime_ps": 14, "percent_of_heat": 2.1}, {"branch": 3, "at": "q = (0, 1/5, 0)", "equivalent_wavevectors": 2, "frequency_cm-1": 50, "speed_km_per_s": 7.0, "lifetime_ps": 18, "percent_of_heat": 2.0}, {"branch": 3, "at": "q = (1/7, 0, −1/9)", "equivalent_wavevectors": 2, "frequency_cm-1": 41, "speed_km_per_s": 5.8, "lifetime_ps": 24, "percent_of_heat": 1.8}, {"branch": 1, "at": "q = (1/7, 0, 0)", "equivalent_wavevectors": 2, "frequency_cm-1": 21, "speed_km_per_s": 3.6, "lifetime_ps": 51, "percent_of_heat": 1.8}, {"branch": 3, "at": "q = (1/7, 1/5, 0)", "equivalent_wavevectors": 4, "frequency_cm-1": 64, "speed_km_per_s": 5.9, "lifetime_ps": 12, "percent_of_heat": 1.7}, {"branch": 1, "at": "q = (1/7, 0, −1/9)", "equivalent_wavevectors": 2, "frequency_cm-1": 15, "speed_km_per_s": 2.1, "lifetime_ps": 170, "percent_of_heat": 1.7}, {"branch": 3, "at": "q = (0, 0, 1/9)", "equivalent_wavevectors": 2, "frequency_cm-1": 49, "speed_km_per_s": 5.4, "lifetime_ps": 23, "percent_of_heat": 1.7}], "heat_capacity_weighted_anharmonic_linewidth_percent_of_frequency": 2.2, "cubic_forces_at_classical_thermal_displacements_percent_of_harmonic": 24, "four_phonon_percent_of_heat_carrying_phonons_scattering": 6, "tunnelling_percent_of_conductivity": 6}, "structure": {"cell": {"a": 7.926, "b": 9.613, "c": 5.656, "beta": 133.74}, "sites": [["Gd", "4e", 0, 0.3754, 0.25], ["Cu", "4a", 0, 0, 0], ["Cu", "4c", 0.25, 0.25, 0], ["O", "8f", 0.1526, 0.178, 0.1901], ["O", "8f", 0.2145, 0.4244, 0.1019]], "relaxed_in": "r²SCAN", "starting_structure": "a calculated one from the Materials Project"}, "ground_state": {"method": "r²SCAN", "program": "dft", "energy_above_hull_meV_per_atom": 0, "magnetic_order": "antiferromagnetic"}, "notes_on_the_results": {"notes": ["The direction of the lowest principal value lies 17° from the normal to b and c.", "The forces are those of the antiferromagnetic state that was calculated, at 0 K. Its spins then have less symmetry than the crystal, so the fit averages the force constants over their domains, and misses the harmonic forces by 1.2%. Heat that the spins carry is left out, and so is their scattering of phonons. That scattering would lower the lattice's part, above all where the spins are disordered. In our test at 300 K, MnF₂, MnO and MnTe, and NiO and Fe₂O₃ with a U, came out at 0.7 to 1.4 times their measured conductivities, but Cr₂O₃ at 3.4 times.", "The conductivity would be 6% higher without four-phonon scattering, and unchanged in the relaxation-time approximation.", "Our own correction for the longest sound waves, which phono3py's mesh samples poorly, gives 13% of the conductivity.", "Tunnelling isn't calculated again for the mean values without four-phonon scattering, with one isotope of each element and in grains, but is held at 0.43 W/(m K).", "By the fitted force constants, the lowest optical mode at Γ is 141 cm⁻¹, with 99% of its kinetic energy on Gd; and the lowest mode of the waves that double the cell, at q = (1/2, 1/2, 1/2), is 73 cm⁻¹, with 71% of its kinetic energy on Gd, 15% on O and 15% on Cu (15% on Cu1).", "A separate calculation of its harmonic spectrum, by frozen waves, found no imaginary mode at its own wavevectors.", "The remaining notes are on the crystal's structure and ground state.", "Without a U, the gap in r²SCAN of a compound with moments on an open d shell can be several times too narrow."]}, "run_times": {"this_property": ["Drawing of randomly displaced supercells: 3 s on 4 vCPUs (Intel Xeon).", "r²SCAN single point, 104 runs (spin-polarised): from 51 s (42 atoms, 36 k-points) to 5.3 min (70 atoms, 72 k-points) on 16 vCPUs, summing to 3.2 h.", "PBEsol+U single point, 4 runs (14 atoms, spin-polarised): from 15 s (36 k-points, light settings) to 45 s (60 k-points) on 4 vCPUs (AMD EPYC), summing to 1.9 min.", "PBEsol+U single point, 2 runs (14 atoms, spin-polarised): 30 s (256 k-points) and 30 s (245 k-points) on 16 vCPUs (AMD EPYC).", "PBEsol+U search for the lowest filling of the orbitals, 2 runs (14 atoms, 16 k-points, spin-polarised, light settings): 19 to 22 s each on 4 vCPUs (AMD EPYC).", "PBEsol+U relaxation (14 atoms, 5×5×5 k-mesh, spin-polarised, 9 steps): 47 s on 16 vCPUs (AMD EPYC).", "PBEsol+U single point with band energies, 3 runs (14 atoms, 245 k-points, spin-polarised): from 31 s (bands at 52 k-points) to 62 s (bands at 397 k-points) on 16 vCPUs (AMD EPYC), summing to 2.1 min.", "PBEsol+U DFPT permittivity and Born charges with their ground state (14 atoms, 245 k-points, 768-point k-mesh for the field's response in a reduced basis, spin-polarised): 14 min on 32 vCPUs (AMD EPYC).", "phono3py and FourPhonon, phonon Boltzmann transport with three-phonon scattering and randomly sampled four-phonon processes, after a fit of force constants to given forces (14 atoms, 630 three-phonon q-points): 4.4 min on 16 vCPUs (Intel Xeon).", "Together these used 60 vCPU-hours."]}}